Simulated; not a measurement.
{"formula": "Ca3PtSn3Bi2", "space_group": "P-62m", "property": "orbital make-up of the electronic states", "method": {"name": "r²SCAN+rVV10, with Löwdin's projections of the states", "program": "our DFT code", "known_error": "In our tests on 61 crystals, our DFT code and VASP agreed within 0.05 eV on a centre and 1 point on a share nine times in ten, but another choice of orbitals often changes a share by 10 to 60% of itself, and typically moves a centre by 0.1 eV, or by 0.3 for an early metal's d and 0.7 for a metal's p."}, "notes": ["Our DFT code projects the states on free atoms' orbitals, made orthogonal by Löwdin's method, and our own script averages over energy, so counts and shares are approximate.", "A shell's centre is the mean energy of the middle 80% of its filled states, over all its element's atoms, and its marks are the means around their 10% and 90% points. Its count includes its share of the bonds, so a formally empty shell has one too.", "Energies are from the Fermi level, and states are counted down to −12 eV, or −17 for Sn 5s, Sn 5p, Bi 6s and Bi 6p. A shell may have gaps between its marks, so its centre is a mean and needn't be a level. Weight in a distant band can pull a mark far out, and the centre too.", "Densities of states are of both spins, and are converged to about 5%, except beside narrow peaks and in dips. Those at the Fermi level are averaged over about 0.1 eV, so beside a steep edge they take in its tail.", "The rest of the states lies in shells that aren't named, such as most elements' outer s, or in no orbital, as between the atoms. Most metals' empty p shells aren't projected on, so their neighbours' counts and shares take in part of that weight.", "The empty d shell of Ca is projected on for the shares, and not for the counts.", "The d shell of Ca is wide enough to take in part of the neighbours' states, so its weight at the Fermi level can be too high.", "These states are calculated without spin–orbit coupling, which would split Bi 6p, Pt 5d and Sn 5p."], "values": {"filled_shells": {"Pt 5d": {"electrons_per_atom": 9.1, "centre_eV": -3.67, "lower_mark_eV": -5.0, "upper_mark_eV": -2.2}, "Sn 5s": {"electrons_per_atom": 1.6, "centre_eV": -7.16, "lower_mark_eV": -10.2, "upper_mark_eV": -1.7}, "Sn 5p": {"electrons_per_atom": 2.9, "centre_eV": -3.11, "lower_mark_eV": null, "upper_mark_eV": -0.6}, "Bi 6s": {"electrons_per_atom": 1.8, "centre_eV": -11.18, "lower_mark_eV": -11.8, "upper_mark_eV": -6.4}, "Bi 6p": {"electrons_per_atom": 4.1, "centre_eV": -2.68, "lower_mark_eV": -5.2, "upper_mark_eV": -0.9}}, "states_at_the_fermi_level_per_eV_per_atom": 0.4, "mean_states_per_eV_per_atom_in_ranges_from_the_fermi_level": {"−1.5 to 0 eV": 0.4, "−0.3 to 0 eV": 0.45, "0 to 0.3 eV": 0.48, "0 to 1.5 eV": 0.45}, "shares_at_the_fermi_level_percent": {"Sn 5p": 33, "Ca 3d": 22, "Bi 6p": 18, "Pt 5d": 9, "Sn 5s": 9, "Bi 6s": 2, "the rest": 8}, "states_at_the_fermi_level_per_eV_per_atom_of_its_element": {"Ca 3d": 0.26, "Pt 5d": 0.34, "Sn 5s": 0.11, "Sn 5p": 0.4, "Bi 6s": 0.029, "Bi 6p": 0.33}}, "structure": {"cell": {"a": 8.09, "c": 4.359}, "sites": [["Ca", "3f", 0.3825, 0, 0], ["Pt", "1a", 0, 0, 0], ["Sn", "3g", 0.7754, 0, 0.5], ["Bi", "2d", "1/3", "2/3", 0.5]], "relaxed_in": "r²SCAN+rVV10", "starting_structure": "a calculated one from the Alexandria database"}, "ground_state": {"method": "r²SCAN+rVV10", "program": "our DFT code", "energy_above_hull_meV_per_atom": 71, "magnetic_order": "none"}, "notes_on_the_results": {"notes": ["Part of Sn 5p lies far down, among the s bands, which pull its lower mark down to −7.4 eV, so that isn't given as a value.", "Within 1.5 eV of the Fermi level the density of states, per eV and atom and averaged over about 0.1 eV, is highest (0.61) at +1.20 eV. Within 1.5 eV of the Fermi level it is lowest (0.26) at −0.70 eV."]}, "run_times": {"this_property": ["Our DFT code, r²SCAN+rVV10 single point with density of states, 2 runs (9 atoms, 200 k-points, 1,500-point k-mesh for the density of states): 20 to 27 s each on 16 vCPUs (AMD EPYC).", "Of these, the runs added for the analysis of the shells (methods run: r²SCAN+rVV10) used 7.2 vCPU-minutes.", "Of these, the runs added for the analysis of the Fermi level (methods run: r²SCAN+rVV10) used 5.3 vCPU-minutes.", "A calculation may also rest on runs that weren't added for it."]}}